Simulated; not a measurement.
{"material": "amorphous Si₀.₆Ba₀.₄O₁.₆ on Si₃Ge", "family": "amorphous insulators on silicon, germanium and other cubic channels", "design": {"channel": "Si3Ge", "host": "Si", "guest": "Ba", "share": 0.4, "nitrogen": 0}, "what": "one periodic stack of amorphous Si₀.₆Ba₀.₄O₁.₆ and Si₃Ge(001), with two interfaces", "formula": "Ba18Ge24O88Si91", "method": "A stack is periodic, with two abrupt interfaces on Si₃Ge(001), and has no native oxide, interlayer, hydrogen or fixed charge. The insulator has just enough extra anions to take the electrons of the faces' cut bonds. The channel is an unstrained, ordered cell of eight atoms, and not a random alloy. The insulator was melted and quenched between the faces by the learned potential PET-MAD, with every mass set to 25 u, under restraints that keep the channel whole, its back bonds free of anions, the anions apart and the film unpolarised. Then r²SCAN relaxed it for up to about eight steps at one k-point, with the channel's inner planes held, and lined up the two sides by the potentials at their atoms. The insulator's edges are medians over 6 cells of the glass alone, which PET-MAD quenched and r²SCAN relaxed. They are from PBE0 with 1/ε∞ of exact exchange, in one snapshot of PET-MAD's zero-point and 300 K vibrations. The channel's edges are HSE06's at r²SCAN's lattice, with the valence edge raised as spin–orbit coupling raises r²SCAN's. The code is our DFT code, but for the channel's lattice and spin–orbit shift and the glass's ε∞, which are VASP's.", "check_against_measurements": {"summary": "This method failed its check, against internal photoemission from one group on 12 channels and photoemission from seven groups on silicon. Between channels, a change in the insulator's conduction edge over the channel's valence edge was 0.68 eV off (root mean square), where 0.5 was allowed and predicting no change gives 0.70. A change of insulator was 0.69 eV off for electrons, against 0.64, and 0.87 for holes, against 0.92. Without silica, both were about twice as far off as predicting no change. Against internal photoemission, the conduction edges of insulators other than silica lay 0.5 eV too low on silicon, on average, and 0.5 eV too high on germanium. Barriers for holes were 0.7 eV too high on average, and Al₂O₃'s and HfO₂'s on silicon 0.9 to 2.3 eV too high. Nine of the alloy channels weren't compared, SiGe among them. The channel's gap, which the barrier for electrons subtracts, is unchecked, as are the density, the permittivity and the bonds.", "properties": {}}, "caveats": ["The potential feels no long-range field, and it sets where the ions near the interface end up, and so the interface's dipole. Melting eight pairs again in r²SCAN moved their mean barriers by up to 0.7 eV, and the standard errors leave that out.", "A stack has a gap if r²SCAN gives it over 0.3 eV at its one k-point. The others are averaged in, and the mean is unsound if they are the majority.", "By our own rule, a cell is partly crystallised if its cations' strongest Bragg peak is over half a perfect crystal's. Glassy ones have 0.15 to 0.4 of it, and some lie between.", "The hybrid's gaps of these glasses can miss those of real films by about 2 eV either way. Silica's is 9.9 eV against a measured 8.9 (Afanas'ev and Stesmans, 2000)."], "against_photoemission": "This very pair wasn't compared. In the check's Si₀.₆Hf₀.₄O₂ on Si, the insulator's conduction edge over the channel's valence edge is 0.28 eV above one group's measured value, and the barrier for holes is 1.22 eV above one group's measured value. In the check's SiO₂ on Si, the insulator's conduction edge over the channel's valence edge is 0.11 eV below the median of 3 series of measurements (whose values span 0.2 eV), and the barrier for holes is 1.13 eV above the median of 5 series of measurements (whose values span 0.5 eV). This design may miss by another amount.", "this_stack": {"electron_barrier_ev": 2.552, "hole_barrier_ev": 3.837, "r2scan_gap_at_one_k_point_ev": 1.143}, "mean_of_all_stacks": {"electron_barrier_ev": 2.31, "hole_barrier_ev": 4.079, "percent_with_a_gap": 90.0}, "partly_crystallised": false, "strongest_bragg_peak_of_the_cations": 0.139, "mean_atom_of_the_channel_faces": {"bonds_to_insulator_anions": 2.125, "bonds_to_insulator_cations": 0.0, "bonds_along_the_face": 0.0, "share_with_under_four_bonds": 0.0}, "largest_force_left_ev_angstrom": 0.047, "quench_ps": 13.8, "structure_from_learned_potential": {"lattice_angstrom": [[10.99, 0.0, 0.0], [0.0, 10.99, 0.0], [0.0, 0.0, 33.475]], "sites_fractional": [["Si", 0.0398, 0.0371, 0.4127], ["Si", 0.2451, 0.2388, 0.4031], ["Si", 0.9934, 0.4865, 0.4119], ["Si", 0.305, 0.7911, 0.4134], ["Si", 0.4777, 0.0242, 0.4086], ["Si", 0.7864, 0.2789, 0.4168], ["Si", 0.5364, 0.5004, 0.4073], ["Si", 0.7174, 0.7243, 0.4172], ["Ge", 0.1254, 0.3816, 0.3683], ["Si", 0.3759, 0.1343, 0.3611], ["Ge", 0.1326, 0.8728, 0.3745], ["Si", 0.3911, 0.6303, 0.3732], ["Ge", 0.6462, 0.3666, 0.3676], ["Si", 0.885, 0.1333, 0.3741], ["Ge", 0.6251, 0.8846, 0.3765], ["Si", 0.8772, 0.6325, 0.3742], ["Si", 0.0014, 0.2513, 0.3283], ["Ge", 0.2478, 0.998, 0.3267], ["Si", 0.0015, 0.7522, 0.3312], ["Ge", 0.2579, 0.5098, 0.3297], ["Si", 0.5085, 0.2567, 0.3262], ["Ge", 0.7565, 0.0038, 0.332], ["Si", 0.5067, 0.7563, 0.33], ["Ge", 0.7594, 0.5081, 0.328], ["Si", 0.1236, 0.1264, 0.2873], ["Si", 0.3764, 0.3736, 0.2873], ["Si", 0.1236, 0.6264, 0.2873], ["Si", 0.3764, 0.8736, 0.2873], ["Si", 0.6236, 0.1264, 0.2873], ["Si", 0.8764, 0.3736, 0.2873], ["Si", 0.6236, 0.6264, 0.2873], ["Si", 0.8764, 0.8736, 0.2873], ["Si", 0.9986, 0.0014, 0.2471], ["Si", 0.2514, 0.2486, 0.2471], ["Si", 0.9986, 0.5014, 0.2471], ["Si", 0.2514, 0.7486, 0.2471], ["Si", 0.4986, 0.0014, 0.2471], ["Si", 0.7514, 0.2486, 0.2471], ["Si", 0.4986, 0.5014, 0.2471], ["Si", 0.7514, 0.7486, 0.2471], ["Ge", 0.1236, 0.3736, 0.2061], ["Si", 0.3764, 0.1264, 0.2061], ["Ge", 0.1236, 0.8736, 0.2061], ["Si", 0.3764, 0.6264, 0.2061], ["Ge", 0.6236, 0.3736, 0.2061], ["Si", 0.8764, 0.1264, 0.2061], ["Ge", 0.6236, 0.8736, 0.2061], ["Si", 0.8764, 0.6264, 0.2061], ["Si", 0.9986, 0.2486, 0.1642], ["Ge", 0.2514, 0.0014, 0.1642], ["Si", 0.9986, 0.7486, 0.1642], ["Ge", 0.2514, 0.5014, 0.1642], ["Si", 0.4986, 0.2486, 0.1642], ["Ge", 0.7514, 0.0014, 0.1642], ["Si", 0.4986, 0.7486, 0.1642], ["Ge", 0.7514, 0.5014, 0.1642], ["Si", 0.1236, 0.1264, 0.1231], ["Si", 0.3764, 0.3736, 0.1231], ["Si", 0.1236, 0.6264, 0.1231], ["Si", 0.3764, 0.8736, 0.1231], ["Si", 0.6236, 0.1264, 0.1231], ["Si", 0.8764, 0.3736, 0.1231], ["Si", 0.6236, 0.6264, 0.1231], ["Si", 0.8764, 0.8736, 0.1231], ["Si", 0.9897, 0.0044, 0.0803], ["Si", 0.2438, 0.2514, 0.0835], ["Si", 0.9994, 0.5019, 0.0808], ["Si", 0.2454, 0.7469, 0.083], ["Si", 0.4995, 0.0002, 0.0856], ["Si", 0.7535, 0.2464, 0.0831], ["Si", 0.4985, 0.5043, 0.0843], ["Si", 0.754, 0.7459, 0.0806], ["Ge", 0.1176, 0.3641, 0.0375], ["Si", 0.3772, 0.129, 0.0478], ["Ge", 0.1075, 0.8596, 0.0409], ["Si", 0.373, 0.6236, 0.0433], ["Ge", 0.6238, 0.3763, 0.0457], ["Si", 0.8775, 0.1431, 0.0363], ["Ge", 0.6171, 0.8767, 0.0426], ["Si", 0.8908, 0.6345, 0.0379], ["Si", 0.9827, 0.3009, 0.9823], ["Ge", 0.2668, 0.9823, 0.0101], ["Si", 0.9959, 0.7866, 0.981], ["Ge", 0.2874, 0.4638, 0.0006], ["Si", 0.4925, 0.2563, 0.0072], ["Ge", 0.6954, 0.0474, 0.0009], ["Si", 0.4682, 0.7707, 0.0043], ["Ge", 0.7662, 0.483, 0.0026], ["O", 0.2266, 0.059, 0.9631], ["Si", 0.1375, 0.2384, 0.5559], ["O", 0.0078, 0.9649, 0.5347], ["O", 0.0113, 0.1748, 0.9556], ["O", 0.8583, 0.5882, 0.7147], ["O", 0.2883, 0.0531, 0.8549], ["O", 0.9593, 0.9409, 0.6898], ["O", 0.0253, 0.8995, 0.7667], ["Si", 0.9953, 0.998, 0.7312], ["O", 0.0881, 0.1143, 0.7306], ["O", 0.4366, 0.5187, 0.6739], ["O", 0.2288, 0.175, 0.5867], ["Si", 0.5542, 0.0422, 0.6888], ["O", 0.8477, 0.6564, 0.5229], ["Si", 0.4931, 0.7008, 0.5463], ["O", 0.6896, 0.7461, 0.9182], ["O", 0.6568, 0.9153, 0.8487], ["Si", 0.025, 0.3611, 0.6602], ["O", 0.4959, 0.9409, 0.7954], ["Si", 0.1769, 0.1615, 0.695], ["Ba", 0.652, 0.4281, 0.5188], ["O", 0.1376, 0.1622, 0.5117], ["O", 0.8285, 0.4198, 0.8472], ["Si", 0.3145, 0.9331, 0.6984], ["O", 0.0869, 0.2241, 0.6613], ["Si", 0.5335, 0.8484, 0.8312], ["O", 0.178, 0.7057, 0.526], ["Ba", 0.2677, 0.3988, 0.7659], ["Si", 0.609, 0.6318, 0.9345], ["Si", 0.0883, 0.0494, 0.945], ["O", 0.4294, 0.5697, 0.5503], ["Si", 0.7398, 0.7496, 0.512], ["Si", 0.4551, 0.2653, 0.4607], ["O", 0.7731, 0.2908, 0.5642], ["O", 0.8763, 0.871, 0.8204], ["Ba", 0.7777, 0.2022, 0.6906], ["O", 0.4716, 0.2805, 0.507], ["O", 0.9957, 0.2095, 0.5704], ["O", 0.8453, 0.9106, 0.8983], ["O", 0.4053, 0.7993, 0.522], ["O", 0.6943, 0.5303, 0.9565], ["Si", 0.2699, 0.7964, 0.5043], ["O", 0.1092, 0.7543, 0.6188], ["O", 0.2308, 0.0362, 0.6741], ["O", 0.5036, 0.4051, 0.4442], ["O", 0.8476, 0.0762, 0.8378], ["O", 0.5759, 0.1597, 0.9802], ["Ba", 0.06, 0.7098, 0.6879], ["O", 0.7359, 0.2423, 0.4595], ["O", 0.3915, 0.5533, 0.8113], ["Ba", 0.7134, 0.8619, 0.6176], ["O", 0.536, 0.0878, 0.7361], ["O", 0.53, 0.5604, 0.7466], ["Si", 0.7619, 0.5848, 0.6765], ["Ba", 0.7354, 0.8169, 0.7499], ["O", 0.2728, 0.737, 0.4577], ["O", 0.553, 0.1611, 0.6614], ["Si", 0.7774, 0.4877, 0.808], ["O", 0.0973, 0.5435, 0.8893], ["O", 0.9061, 0.3417, 0.6304], ["O", 0.2797, 0.2555, 0.7063], ["Si", 0.3421, 0.1884, 0.8409], ["O", 0.0138, 0.0091, 0.4605], ["Ba", 0.6266, 0.3603, 0.8869], ["O", 0.7573, 0.7764, 0.4615], ["Ba", 0.3244, 0.6436, 0.881], ["O", 0.0947, 0.058, 0.897], ["O", 0.0705, 0.0506, 0.8225], ["O", 0.8329, 0.1113, 0.6162], ["O", 0.5378, 0.5654, 0.8997], ["O", 0.6417, 0.6739, 0.6889], ["O", 0.0346, 0.4083, 0.95], ["Ba", 0.8009, 0.0888, 0.5159], ["O", 0.1079, 0.4735, 0.6495], ["O", 0.8863, 0.3888, 0.4238], ["O", 0.9589, 0.373, 0.7049], ["Ba", 0.4489, 0.0159, 0.9178], ["Si", 0.9273, 0.4745, 0.7398], ["Ba", 0.3785, 0.2931, 0.6324], ["Si", 0.7979, 0.9468, 0.8543], ["O", 0.6824, 0.9717, 0.6887], ["O", 0.567, 0.7222, 0.8064], ["O", 0.1496, 0.1341, 0.4169], ["O", 0.6255, 0.482, 0.8123], ["O", 0.6278, 0.6063, 0.4264], ["O", 0.7377, 0.8755, 0.5353], ["Si", 0.5539, 0.5491, 0.6986], ["Si", 0.9455, 0.9977, 0.802], ["O", 0.067, 0.5379, 0.4491], ["O", 0.5034, 0.1341, 0.4417], ["O", 0.3225, 0.9854, 0.7442], ["O", 0.4486, 0.9427, 0.6777], ["O", 0.8493, 0.8045, 0.9723], ["Si", 0.8707, 0.2381, 0.5953], ["Si", 0.5245, 0.5801, 0.7954], ["O", 0.388, 0.912, 0.4238], ["O", 0.1574, 0.8449, 0.86], ["O", 0.4447, 0.8352, 0.8676], ["O", 0.0489, 0.5212, 0.7608], ["Ba", 0.0202, 0.2929, 0.8672], ["O", 0.5129, 0.6961, 0.9652], ["Si", 0.4345, 0.0471, 0.7684], ["O", 0.0367, 0.9177, 0.9583], ["Ba", 0.3306, 0.6842, 0.626], ["O", 0.1522, 0.3826, 0.5503], ["O", 0.0444, 0.6669, 0.9562], ["O", 0.8152, 0.6254, 0.7994], ["Ba", 0.0109, 0.5842, 0.5813], ["O", 0.24, 0.5299, 0.9535], ["O", 0.2682, 0.799, 0.6944], ["Ba", 0.0229, 0.6774, 0.8258], ["Si", 0.7685, 0.8569, 0.9359], ["O", 0.8823, 0.0575, 0.7604], ["O", 0.6108, 0.6766, 0.5164], ["O", 0.4535, 0.2107, 0.8712], ["Ba", 0.0691, 0.9881, 0.6117], ["O", 0.3132, 0.2812, 0.4444], ["O", 0.8401, 0.3464, 0.9822], ["O", 0.2375, 0.2893, 0.8367], ["O", 0.6749, 0.4618, 0.6842], ["Ba", 0.2699, 0.4828, 0.4977], ["Si", 0.098, 0.5382, 0.937], ["Si", 0.0994, 0.0221, 0.5034], ["O", 0.6864, 0.9705, 0.9518], ["O", 0.8268, 0.633, 0.6379], ["Ba", 0.0046, 0.7469, 0.4733], ["O", 0.2181, 0.9342, 0.4968], ["O", 0.4022, 0.351, 0.9829], ["Si", 0.1548, 0.9876, 0.8575], ["O", 0.3781, 0.8784, 0.9865], ["O", 0.3933, 0.1639, 0.7945], ["O", 0.8243, 0.4091, 0.7677], ["O", 0.5278, 0.7604, 0.5885]]}, "structure_after_r2scan": {"lattice_angstrom": [[10.99, 0.0, 0.0], [0.0, 10.99, 0.0], [0.0, 0.0, 33.475]], "sites_fractional": [["Si", 0.0362, 0.0336, 0.4109], ["Si", 0.2419, 0.2329, 0.403], ["Si", 0.9872, 0.4842, 0.4112], ["Si", 0.2996, 0.7865, 0.4127], ["Si", 0.4733, 0.0171, 0.4073], ["Si", 0.7822, 0.2764, 0.4148], ["Si", 0.5319, 0.4982, 0.4063], ["Si", 0.712, 0.7214, 0.4158], ["Ge", 0.1239, 0.3796, 0.369], ["Si", 0.3736, 0.1313, 0.3607], ["Ge", 0.1297, 0.8695, 0.3742], ["Si", 0.3875, 0.6284, 0.3728], ["Ge", 0.6416, 0.365, 0.3668], ["Si", 0.8832, 0.1313, 0.3733], ["Ge", 0.622, 0.8821, 0.3757], ["Si", 0.8737, 0.6317, 0.374], ["Si", 0.001, 0.2501, 0.3281], ["Ge", 0.2454, 0.9958, 0.3263], ["Si", 0.999, 0.7501, 0.3305], ["Ge", 0.2557, 0.5075, 0.3293], ["Si", 0.5057, 0.2542, 0.3257], ["Ge", 0.755, 0.0027, 0.3312], ["Si", 0.504, 0.754, 0.3295], ["Ge", 0.7576, 0.5067, 0.3276], ["Si", 0.1236, 0.1264, 0.2873], ["Si", 0.3764, 0.3736, 0.2873], ["Si", 0.1236, 0.6264, 0.2873], ["Si", 0.3764, 0.8736, 0.2873], ["Si", 0.6236, 0.1264, 0.2873], ["Si", 0.8764, 0.3736, 0.2873], ["Si", 0.6236, 0.6264, 0.2873], ["Si", 0.8764, 0.8736, 0.2873], ["Si", 0.9986, 0.0014, 0.2471], ["Si", 0.2514, 0.2486, 0.2471], ["Si", 0.9986, 0.5014, 0.2471], ["Si", 0.2514, 0.7486, 0.2471], ["Si", 0.4986, 0.0014, 0.2471], ["Si", 0.7514, 0.2486, 0.2471], ["Si", 0.4986, 0.5014, 0.2471], ["Si", 0.7514, 0.7486, 0.2471], ["Ge", 0.1236, 0.3736, 0.2061], ["Si", 0.3764, 0.1264, 0.2061], ["Ge", 0.1236, 0.8736, 0.2061], ["Si", 0.3764, 0.6264, 0.2061], ["Ge", 0.6236, 0.3736, 0.2061], ["Si", 0.8764, 0.1264, 0.2061], ["Ge", 0.6236, 0.8736, 0.2061], ["Si", 0.8764, 0.6264, 0.2061], ["Si", 0.9986, 0.2486, 0.1642], ["Ge", 0.2514, 0.0014, 0.1642], ["Si", 0.9986, 0.7486, 0.1642], ["Ge", 0.2514, 0.5014, 0.1642], ["Si", 0.4986, 0.2486, 0.1642], ["Ge", 0.7514, 0.0014, 0.1642], ["Si", 0.4986, 0.7486, 0.1642], ["Ge", 0.7514, 0.5014, 0.1642], ["Si", 0.1236, 0.1264, 0.1231], ["Si", 0.3764, 0.3736, 0.1231], ["Si", 0.1236, 0.6264, 0.1231], ["Si", 0.3764, 0.8736, 0.1231], ["Si", 0.6236, 0.1264, 0.1231], ["Si", 0.8764, 0.3736, 0.1231], ["Si", 0.6236, 0.6264, 0.1231], ["Si", 0.8764, 0.8736, 0.1231], ["Si", 0.9907, 0.0036, 0.0801], ["Si", 0.2441, 0.2505, 0.0834], ["Si", 0.0006, 0.5021, 0.0805], ["Si", 0.2449, 0.7471, 0.0829], ["Si", 0.5005, 0.9988, 0.0851], ["Si", 0.7534, 0.2471, 0.083], ["Si", 0.4996, 0.5036, 0.0846], ["Si", 0.7544, 0.7464, 0.0805], ["Ge", 0.12, 0.3649, 0.0372], ["Si", 0.3783, 0.1291, 0.0476], ["Ge", 0.1105, 0.8626, 0.0401], ["Si", 0.3749, 0.624, 0.0437], ["Ge", 0.6248, 0.3775, 0.0453], ["Si", 0.879, 0.1441, 0.0358], ["Ge", 0.6189, 0.8762, 0.041], ["Si", 0.8913, 0.6356, 0.0371], ["Si", 0.9821, 0.2975, 0.9841], ["Ge", 0.2689, 0.9845, 0.0095], ["Si", 0.9929, 0.7829, 0.9833], ["Ge", 0.2898, 0.4654, 0.0013], ["Si", 0.4931, 0.2568, 0.0076], ["Ge", 0.697, 0.0491, 0.0002], ["Si", 0.468, 0.7698, 0.0039], ["Ge", 0.7677, 0.4835, 0.0026], ["O", 0.2266, 0.0567, 0.962], ["Si", 0.1294, 0.234, 0.553], ["O", 0.9932, 0.9605, 0.5327], ["O", 0.0138, 0.1757, 0.9549], ["O", 0.8516, 0.5925, 0.7141], ["O", 0.2886, 0.0543, 0.8559], ["O", 0.9584, 0.948, 0.6884], ["O", 0.0322, 0.9036, 0.7647], ["Si", 0.9971, 0.0023, 0.7301], ["O", 0.0865, 0.1217, 0.7286], ["O", 0.4319, 0.5123, 0.6727], ["O", 0.2208, 0.1737, 0.5845], ["Si", 0.5529, 0.0394, 0.6882], ["O", 0.8323, 0.651, 0.521], ["Si", 0.4801, 0.6907, 0.5452], ["O", 0.6864, 0.7489, 0.9183], ["O", 0.6628, 0.9057, 0.842], ["Si", 0.0204, 0.366, 0.6569], ["O", 0.4845, 0.9351, 0.7947], ["Si", 0.1733, 0.1655, 0.692], ["Ba", 0.6539, 0.4271, 0.5133], ["O", 0.1307, 0.1537, 0.5097], ["O", 0.834, 0.4199, 0.8461], ["Si", 0.3095, 0.9345, 0.6949], ["O", 0.0809, 0.2286, 0.6593], ["Si", 0.532, 0.8435, 0.8294], ["O", 0.1636, 0.6944, 0.5239], ["Ba", 0.268, 0.394, 0.7646], ["Si", 0.6091, 0.6322, 0.9345], ["Si", 0.0867, 0.0468, 0.9451], ["O", 0.4169, 0.5595, 0.5484], ["Si", 0.7255, 0.7462, 0.5104], ["Si", 0.4555, 0.2584, 0.4594], ["O", 0.7663, 0.2882, 0.5615], ["O", 0.8866, 0.8673, 0.819], ["Ba", 0.7823, 0.1935, 0.6881], ["O", 0.476, 0.2729, 0.5055], ["O", 0.9877, 0.2039, 0.5672], ["O", 0.8436, 0.9053, 0.8964], ["O", 0.3892, 0.7921, 0.5235], ["O", 0.6959, 0.5332, 0.9566], ["Si", 0.2569, 0.7867, 0.5034], ["O", 0.0958, 0.7534, 0.6161], ["O", 0.2248, 0.0389, 0.6715], ["O", 0.499, 0.401, 0.4427], ["O", 0.8487, 0.0708, 0.8364], ["O", 0.5773, 0.1609, 0.9802], ["Ba", 0.0506, 0.7149, 0.6854], ["O", 0.7296, 0.2401, 0.4575], ["O", 0.3914, 0.545, 0.8117], ["Ba", 0.6979, 0.8547, 0.6157], ["O", 0.5319, 0.0817, 0.7355], ["O", 0.5245, 0.5481, 0.7459], ["Si", 0.7547, 0.5855, 0.676], ["Ba", 0.7357, 0.8147, 0.7504], ["O", 0.267, 0.7298, 0.4568], ["O", 0.5568, 0.1595, 0.6613], ["Si", 0.7806, 0.4879, 0.8073], ["O", 0.0993, 0.5414, 0.8903], ["O", 0.905, 0.346, 0.6258], ["O", 0.2787, 0.2575, 0.7025], ["Si", 0.3434, 0.1871, 0.84], ["O", 0.0035, 0.0035, 0.4584], ["Ba", 0.631, 0.3597, 0.8864], ["O", 0.7467, 0.7765, 0.4604], ["Ba", 0.3278, 0.641, 0.8822], ["O", 0.0918, 0.0531, 0.8968], ["O", 0.074, 0.0513, 0.8218], ["O", 0.8284, 0.115, 0.6156], ["O", 0.5411, 0.5634, 0.8993], ["O", 0.6325, 0.6711, 0.6889], ["O", 0.0362, 0.4083, 0.9514], ["Ba", 0.7863, 0.0843, 0.5133], ["O", 0.1044, 0.4781, 0.6466], ["O", 0.879, 0.388, 0.4231], ["O", 0.951, 0.3803, 0.701], ["Ba", 0.4499, 0.0153, 0.9178], ["Si", 0.9245, 0.4775, 0.7375], ["Ba", 0.3815, 0.2845, 0.6294], ["Si", 0.8011, 0.9397, 0.8519], ["O", 0.6789, 0.9647, 0.6883], ["O", 0.5615, 0.7175, 0.8037], ["O", 0.1461, 0.1297, 0.4174], ["O", 0.6288, 0.4814, 0.8118], ["O", 0.6249, 0.6019, 0.4258], ["O", 0.7236, 0.8703, 0.5349], ["Si", 0.5485, 0.5432, 0.6978], ["Si", 0.9501, 0.9975, 0.8011], ["O", 0.0586, 0.5337, 0.4492], ["O", 0.5023, 0.1255, 0.4406], ["O", 0.3175, 0.9825, 0.7413], ["O", 0.444, 0.9465, 0.6748], ["O", 0.8469, 0.8051, 0.9721], ["Si", 0.8653, 0.2383, 0.5924], ["Si", 0.5228, 0.5735, 0.7947], ["O", 0.3827, 0.9072, 0.4235], ["O", 0.1604, 0.8442, 0.8585], ["O", 0.451, 0.8324, 0.8678], ["O", 0.0485, 0.5231, 0.7574], ["Ba", 0.0274, 0.2969, 0.8713], ["O", 0.5087, 0.6952, 0.964], ["Si", 0.4279, 0.0416, 0.767], ["O", 0.0329, 0.918, 0.9595], ["Ba", 0.3158, 0.6685, 0.624], ["O", 0.1409, 0.3778, 0.5463], ["O", 0.0453, 0.6678, 0.9563], ["O", 0.8179, 0.6263, 0.7991], ["Ba", 0.0, 0.5811, 0.5777], ["O", 0.2416, 0.5311, 0.9541], ["O", 0.2621, 0.8009, 0.6895], ["Ba", 0.0285, 0.6726, 0.8258], ["Si", 0.7689, 0.858, 0.9354], ["O", 0.8846, 0.0578, 0.7598], ["O", 0.5955, 0.6741, 0.5138], ["O", 0.4583, 0.2091, 0.8689], ["Ba", 0.06, 0.9877, 0.6092], ["O", 0.3122, 0.2728, 0.4442], ["O", 0.8403, 0.348, 0.9816], ["O", 0.24, 0.2896, 0.8365], ["O", 0.6718, 0.4601, 0.6831], ["Ba", 0.2623, 0.4754, 0.4937], ["Si", 0.0986, 0.538, 0.9382], ["Si", 0.0869, 0.0153, 0.5015], ["O", 0.6913, 0.9766, 0.95], ["O", 0.818, 0.6357, 0.6373], ["Ba", 0.993, 0.7425, 0.4714], ["O", 0.2026, 0.9231, 0.4956], ["O", 0.4028, 0.3515, 0.983], ["Si", 0.1554, 0.9874, 0.8573], ["O", 0.3774, 0.8772, 0.986], ["O", 0.3867, 0.159, 0.7929], ["O", 0.8255, 0.411, 0.7665], ["O", 0.5168, 0.7448, 0.5881]]}, "definitions": "The barrier for holes is the channel's valence edge less the insulator's, and that for electrons is the insulator's conduction edge less the channel's. By our own rule, the glass's valence edge passes over one filled level for every 20 anions, which in oxides usually puts it 0.2 to 0.7 eV under the highest, and with nitrogen can put it further. Its conduction edge passes over up to as many empty levels that are spread over fewer than ten atoms.", "run_times": ["r²SCAN and HSE06 on the channel's crystal in our DFT code (8 atoms): 120 s on 16 vCPUs (Intel Xeon).", "melt, quench and vibrations of the glass with PET-MAD, 6 runs (104 atoms): 977 to 2,021 s each on 4 vCPUs (AMD EPYC, Intel Xeon).", "r²SCAN relaxation of the glass in our DFT code, 6 runs (104 atoms): 149 to 1,485 s each on 16 vCPUs (AMD EPYC, Intel Xeon).", "levels of the glass in our DFT code, once with HSE06 and twice with dielectric-dependent PBE0, 6 runs (104 atoms): 160 to 282 s each on 16 vCPUs (AMD EPYC).", "melt and quench of the insulator on the channel with PET-MAD, 10 runs (221 atoms): 828 to 1,440 s each on 16 vCPUs (AMD EPYC).", "r²SCAN relaxation of the stack in our DFT code, 10 runs (221 atoms): 149 to 398 s each on 16 vCPUs (AMD EPYC, Intel Xeon)."]}